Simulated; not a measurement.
{"formula": "Y2MgPtO6", "space_group": "P2_1/c", "property": "large polarons", "method": {"name": "r²SCAN, by Fröhlich's model and Feynman's solution of it, from the band masses, the Born charges and the vibrations at Γ", "program": "dft", "known_error": "In our tests on six simple semiconductors and halides, the electrons' coupling lay within 20% of the value that follows from measurements in five (listed by Devreese, arXiv:cond-mat/0004497) and was half of it in CuCl (whose measured phonon we took from memory), and holes, edges of d or f bands and compounds of Pb, Bi or Po weren't tested."}, "notes": ["Spin–orbit coupling is left out. Where an edge is made of the levels of Pt, other than s levels, it can change that carrier's mass severalfold, and the other values change with the mass.", "Masses are in electron masses, at the polar phonons' energy from each band edge, and α is the Fröhlich coupling. The model leaves out short-range forces, which can trap a carrier whatever its α.", "Here k is in the reciprocal vectors of the cell that is given.", "The remaining notes are on the crystal's structure and ground state.", "In our tests on compounds of Rh, Ir, Pd, Pt or Au with oxygen or a halogen, the gap in r²SCAN was typically 30 to 50% narrower than HSE06's, which may itself be too wide."], "structure": {"cell": {"a": 5.308, "b": 5.665, "c": 9.271, "beta": 124.46}, "sites": [["Y", "4e", 0.271, 0.0727, 0.7496], ["Mg", "2a", 0, 0, 0], ["Pt", "2d", 0.5, 0, 0.5], ["O", "4e", 0.1326, 0.0463, 0.2525], ["O", "4e", 0.2491, 0.6936, 0.0591], ["O", "4e", 0.3749, 0.1969, 0.06]], "relaxed_in": "r²SCAN", "starting_structure": "a guess, made by putting other elements into another crystal's structure, and relaxing or resizing it with learned potentials"}, "values": {"electron_frohlich_coupling": 3.82, "electron_polaron_binding_meV": 238, "electron_polaron_mass_m_e": 6.9, "hole_frohlich_coupling": null, "hole_polaron_binding_meV": null, "hole_polaron_mass_m_e": null, "mean_longitudinal_polar_phonon_meV": 59}, "ground_state": {"method": "r²SCAN", "program": "dft", "energy_above_hull_meV_per_atom": 20, "magnetic_order": "none"}, "notes_on_the_results": {"notes": ["ε∞ is 4.73 and ε₀ is 15.1, and 1/ε∞ − 1/ε₀, as a mean over directions, is 0.145. The longitudinal polar modes that screen most lie between 27 and 86 meV. One mean stands for them only roughly.", "Electrons, at the zone-boundary point k = (0.5, 0.5, −0.5): the conductivity mass is 2.6, and α uses ⟨√m⟩² = 2.8, over 2 bands. Summed over the polar modes, α is 3.82, and with a mean phonon of 59 meV the length √(ħ/2mω) is 4.8 Å. The polaron is bound by 238 meV, and its mass is 6.9. The bands' mixing, which is left out, would make the polaron heavier. By direction and band, the masses run from about 1.5 to 4.7 or more, so one mass stands for them only roughly. So heavy a carrier, with so short a length, may really be a small polaron, which this model doesn't describe.", "Holes, at the zone-boundary point k = (0.5, 0.5, −0.5): the conductivity mass is 2.0, and α uses ⟨√m⟩² = 2.1, over 2 bands. Summed over the polar modes, α is 3.27, and with a mean phonon of 59 meV the length √(ħ/2mω) is 5.6 Å. The polaron is bound by 203 meV, and its mass is 4.2. The bands' mixing, which is left out, would make the polaron heavier. So heavy a carrier, with so short a length, may really be a small polaron, which this model doesn't describe. None of these numbers for the holes counts as a value, since in r²SCAN another valley at Γ, or a flat stretch of the band, lies within 0.05 eV of their edge, and the model leaves that out."]}, "run_times": {"this_property": ["r²SCAN DFPT Γ-point phonons, permittivity and Born charges with their ground state (20 atoms, 72 k-points, further k-points of its own for the field's response): 58 s on 16 vCPUs (Intel Xeon).", "r²SCAN single point with band energies (20 atoms, 48 k-points, bands at 105 k-points): 26 s on 16 vCPUs (Intel Xeon).", "r²SCAN single point with band energies, 3 runs (20 atoms, 48 k-points, bands at 20 k-points): 20 to 38 s each on 4 vCPUs (Intel Xeon), summing to 94 s.", "Together these used 29 vCPU-minutes."]}}